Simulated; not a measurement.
{"series": "Selective deposition: Ir(acac)₃ [tris(acetylacetonato)iridium] on each surface", "what_changes": "the surface", "about": "These values are gathered from the members' own records, and the series may have further members that aren't given here. A pair of members is compared in the methods that have both. The methods disagree on it if two put it in opposite orders, each by more than any stated margin, and it's otherwise too close to tell if one is within that margin. Signs are counted likewise. A percentage is null where the mean size is within the margin. Agreement between methods doesn't show that they're right.", "quantities": [{"quantity": "the whole molecule's adsorption energy, in eV", "methods_and_checks": ["Plane-wave PAW DFT on slabs in the DFT code. Learned potentials proposed the structures, r²SCAN+rVV10 converged them, and any other method is a single point on those. Energies have no zero-point terms. The fastest of the searched reactions is taken for each member, by transition-state theory at 250 °C and 10 Pa, so its sort can change along the series. No rate can exceed the gas's collisions with a site. A star marks what is bound to the surface, and an amorphous face is one small patch, whose sites may not be typical. A product can fall back until its by-product leaves, or until a further step uses it up, which is assumed to take a second. An H atom that splits off an arriving molecule on a metal is assumed not to return. This method's transition states missed our check against measurements: r²SCAN+rVV10 put 18 of 19, mostly of small molecules on silicon and metals, lower against the gas than experiments do, and was off by 0.38 eV on average (76% of their mean size, or 3.7 decades in a rate at 250 °C), and rev-vdW-DF2 by 0.30 eV (59%). A second check judged r²SCAN+rVV10's mean errors by pass marks that we fixed beforehand. Its measurements are mostly of small molecules, and its desorptions mostly of weakly bound ones, near 200 K. The 55 free-energy barriers to desorption from metals were 22% off, mostly too high, which passes, but is no better than guessing one value for all (rev-vdW-DF2 was 30% off, mostly too low, and misses). Without Au and Ag r²SCAN+rVV10's error is 32%, which would miss. The 31 on bare oxides and graphite were 18% off, which passes (rev-vdW-DF2 was 29% off, and misses). The 20 prefactors of desorption were 1.5 decades off, mostly too high, which only just passes, but is no better than guessing one value for all. The 16 free-energy barriers to a first reaction on metals were 26% off, mostly too low, which misses (rev-vdW-DF2 was 26% off, mostly too low, and misses). The 14 free-energy barriers to a layer's decomposition on metals were 51% off, mostly too high, which misses, and is no better than guessing one value for all (rev-vdW-DF2 was 50% off, and misses). The worst was four times too high, in a perfect layer that left its fragments no free site, and 3 more layers gave no value. The 10 chances that a precursor reacts at a collision were 4.2 decades off, too high in 8, which misses, and is no better than guessing one value for all (rev-vdW-DF2 was 4.0 decades off, too high in 8, and misses). About half of those references are our estimates from the dose that saturates a face, whereas the calculation is for its best site. The 12 chances that H₂ or CH₄ reacts at a collision with a metal were 1.6 decades off, too high in 12, which passes (rev-vdW-DF2 was 1.0 decades off, too high in 10, and passes). The 43 full layers' densities were 27% off, which misses. On metals the outcome was right for 42 of 43 molecules that react on heating, and 18 of 27 that leave whole, which misses. Another 5 of its slowest cases hadn't ended. No rate was checked for a precursor of Mo, Ru or Hf, on a native oxide, or for any precursor on a layer. These are calculated steps on ideal slabs, and no forecast of whether or where a film grows, even where the methods agree. A rule that we built on such steps called 22 of 50 published cases of selective deposition rightly (44%), where always saying “no selectivity” gets 25."], "members": [{"member": "amorphous Si₃N₄ with 4.3 NH₂ and 4.3 NH per nm²", "note": "Its cell is the wider one.", "r²SCAN+rVV10": -1.07, "rev-vdW-DF2": -0.89, "optB88-vdW": -1.22, "HSE06-D3(BJ)": -1.24, "ωB97M-V": -1.18}]}, {"quantity": "the energy of the fastest reaction's top, from the reactants, in eV"}, {"quantity": "the fastest reaction's barrier from the bound molecule, in eV", "methods_and_checks": ["Plane-wave PAW DFT on slabs in the DFT code. Learned potentials proposed the structures, r²SCAN+rVV10 converged them, and any other method is a single point on those. Energies have no zero-point terms. The fastest of the searched reactions is taken for each member, by transition-state theory at 250 °C and 10 Pa, so its sort can change along the series. No rate can exceed the gas's collisions with a site. A star marks what is bound to the surface, and an amorphous face is one small patch, whose sites may not be typical. A product can fall back until its by-product leaves, or until a further step uses it up, which is assumed to take a second. An H atom that splits off an arriving molecule on a metal is assumed not to return. This method's transition states missed our check against measurements: r²SCAN+rVV10 put 18 of 19, mostly of small molecules on silicon and metals, lower against the gas than experiments do, and was off by 0.38 eV on average (76% of their mean size, or 3.7 decades in a rate at 250 °C), and rev-vdW-DF2 by 0.30 eV (59%). A second check judged r²SCAN+rVV10's mean errors by pass marks that we fixed beforehand. Its measurements are mostly of small molecules, and its desorptions mostly of weakly bound ones, near 200 K. The 55 free-energy barriers to desorption from metals were 22% off, mostly too high, which passes, but is no better than guessing one value for all (rev-vdW-DF2 was 30% off, mostly too low, and misses). Without Au and Ag r²SCAN+rVV10's error is 32%, which would miss. The 31 on bare oxides and graphite were 18% off, which passes (rev-vdW-DF2 was 29% off, and misses). The 20 prefactors of desorption were 1.5 decades off, mostly too high, which only just passes, but is no better than guessing one value for all. The 16 free-energy barriers to a first reaction on metals were 26% off, mostly too low, which misses (rev-vdW-DF2 was 26% off, mostly too low, and misses). The 14 free-energy barriers to a layer's decomposition on metals were 51% off, mostly too high, which misses, and is no better than guessing one value for all (rev-vdW-DF2 was 50% off, and misses). The worst was four times too high, in a perfect layer that left its fragments no free site, and 3 more layers gave no value. The 10 chances that a precursor reacts at a collision were 4.2 decades off, too high in 8, which misses, and is no better than guessing one value for all (rev-vdW-DF2 was 4.0 decades off, too high in 8, and misses). About half of those references are our estimates from the dose that saturates a face, whereas the calculation is for its best site. The 12 chances that H₂ or CH₄ reacts at a collision with a metal were 1.6 decades off, too high in 12, which passes (rev-vdW-DF2 was 1.0 decades off, too high in 10, and passes). The 43 full layers' densities were 27% off, which misses. On metals the outcome was right for 42 of 43 molecules that react on heating, and 18 of 27 that leave whole, which misses. Another 5 of its slowest cases hadn't ended. No rate was checked for a precursor of Mo, Ru or Hf, on a native oxide, or for any precursor on a layer. These are calculated steps on ideal slabs, and no forecast of whether or where a film grows, even where the methods agree. A rule that we built on such steps called 22 of 50 published cases of selective deposition rightly (44%), where always saying “no selectivity” gets 25."], "members": [{"member": "amorphous Si₃N₄ with 4.3 NH₂ and 4.3 NH per nm²", "note": "N–H* + Ir(acac)₃ → N–Ir(acac)₂* + Hacac. In r²SCAN+rVV10 its products lie 0.48 eV above that top, which can matter more to its rate. Its cell is the wider one.", "r²SCAN+rVV10": 1.77, "rev-vdW-DF2": 1.71, "optB88-vdW": 1.69, "HSE06-D3(BJ)": 1.84, "ωB97M-V": 1.75}]}, {"quantity": "the fastest reaction's effective free-energy barrier G at 250 °C and 10 Pa, in eV, such that its rate for a site is (kT/h) exp(−G/kT)"}]}